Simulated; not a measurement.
{"formula": "MgMnSe2", "space_group": "R3m", "property": "phonon spectrum", "method": {"name": "harmonic phonons by finite displacements in r²SCAN+rVV10", "program": "The DFT code for the forces and phonopy 4.13 for the dynamical matrices, with our own scripts for the force constants, their interpolation and the sums", "known_error": "In our tests of r²SCAN on magnetic insulators, mostly with a U, the highest optical frequency at Γ, without any longitudinal shift, was typically 1% from the measured one and at worst 35% (17 crystals), and the entropy, which lacks the spins' part, up to 22% too low (4). Those tests had phonopy's usual interpolation, and not this one, which hasn't been tested against measurement. It's least sure for the softest sound waves, which it can make too stiff or too soft, and so for the displacements, above all in layers, chains or molecules."}, "notes": ["The force constants are from frozen waves at 6 distinct wavevectors, on a superlattice that is at least 8 Å across. One further wave was calculated apart, and the interpolation doesn't use it.", "Its magnetic state has less symmetry than its space group, as has any distortion that comes with it, which can split modes, and where it makes two kinds of one named point, the softer is listed.", "The LO–TO splitting is from Born charges and ε∞ found by perturbation theory with PBEsol+U, on the crystal as relaxed in PBEsol+U, with a U of 3.9 eV on Mn, so the longitudinal modes and the highest frequency are less sure than the rest.", "The optical frequencies at Γ are without the shift of the longitudinal modes.", "On a superlattice under 10 Å across the displacements may be off by 5% or more, since it has few of the long waves on which they rest.", "The sums over the modes are given whether or not the crystal survives to each temperature, and leave out anharmonicity, thermal expansion and the spins' part.", "An instability between the calculated wavevectors could be missed, as could a weak one to a uniform strain.", "The Debye temperature is that of a Debye spectrum with the same mean frequency, and can lie far from the usual one, which rests on the sound waves.", "Wavevectors q are in the reciprocal axes of the conventional cell.", "The remaining notes are on the crystal's structure and ground state.", "Without a U, the gap in r²SCAN+rVV10 of a compound with moments on an open d shell can be several times too narrow.", "r²SCAN+rVV10 can choose the wrong magnetic order, or give one to a crystal that really has none."], "caution": "The crystal's structure or ground state is in some doubt; see the notes after the results.", "values": {"has_imaginary_modes": false, "highest_frequency_cm-1": 327, "optical_frequencies_at_gamma_cm-1": [50, 50, 161, 210, 216, 220, 283, 284, 289], "highest_longitudinal_frequency_at_gamma_cm-1": 325, "frequencies_at_zone_boundary_cm-1": {"q = (0, 0, 3/2)": [36, 36, 41, 41, 101, 113, 209, 216, 244, 282, 283, 327], "q = (0, 1/2, 1)": [48, 50, 71, 72, 162, 174, 209, 212, 219, 278, 282, 310], "q = (1/2, 0, 1/2)": [58, 70, 83, 88, 152, 159, 208, 212, 222, 277, 281, 306]}, "dispersion_cm-1": {"(ζ, 0, 0)": {"ζ = 0": [0, 0, 0, 50, 50, 161, 210, 219, 231, 284, 289, 319], "ζ = 3/8*": [49, 61, 71, 95, 138, 165, 208, 211, 225, 278, 281, 309], "ζ = 3/4*": [48, 49, 59, 89, 114, 140, 209, 219, 227, 283, 289, 310], "ζ = 9/8*": [29, 48, 54, 61, 83, 134, 209, 218, 235, 283, 293, 316], "ζ = 3/2": [48, 50, 71, 72, 162, 174, 209, 212, 219, 278, 282, 310]}, "(ζ, ζ, 0)": {"ζ = 0": [0, 0, 0, 50, 50, 161, 211, 219, 230, 284, 289, 319], "ζ = 1/6*": [39, 66, 78, 91, 109, 159, 211, 214, 226, 279, 284, 309], "ζ = 1/4*": [53, 84, 88, 102, 138, 164, 202, 217, 222, 277, 284, 302], "ζ = 1/3*": [62, 68, 94, 114, 155, 161, 197, 216, 223, 277, 283, 300], "ζ = 1/2": [49, 50, 70, 73, 163, 173, 212, 214, 218, 278, 281, 311]}, "(0, 0, ζ)": {"ζ = 0": [0, 0, 0, 50, 50, 161, 210, 217, 236, 283, 284, 325], "ζ = 3/8*": [11, 11, 29, 49, 50, 157, 210, 217, 237, 283, 284, 325], "ζ = 3/4*": [22, 22, 48, 48, 56, 145, 210, 216, 240, 283, 284, 326], "ζ = 9/8*": [30, 30, 44, 45, 82, 128, 209, 216, 243, 282, 283, 326], "ζ = 3/2": [36, 36, 41, 41, 101, 113, 209, 216, 244, 282, 283, 327]}}, "density_of_states": {"bin_width_cm-1": 20, "percent_of_modes": [0, 2, 10, 13, 8, 2, 3, 8, 4, 1, 17, 8, 0, 5, 12, 8, 0]}, "mean_frequency_cm-1": 173, "mean_frequency_by_element_cm-1": {"Mg": 254, "Mn": 162, "Se": 138}, "debye_temperature_of_the_mean_frequency_K": 332, "widest_gap_cm-1": 32, "branch_groups": [{"branches": 6, "range_cm-1": [0, 174], "kinetic_energy_percent": {"Se": 72, "Mn": 20}}, {"branches": 3, "range_cm-1": [196, 244], "kinetic_energy_percent": {"Mn": 60, "Se": 40}}, {"branches": 3, "range_cm-1": [276, 327], "kinetic_energy_percent": {"Mg": 82, "Se": 17}}], "zero_point_energy_meV_per_atom": 32.1, "vibrational_free_energy_meV_per_atom": {"50 K": 31, "100 K": 27, "200 K": 6, "298 K": -25, "600 K": -163, "1000 K": -406}, "vibrational_entropy_J_per_K_mol_atoms": {"50 K": 5.0, "100 K": 13.0, "200 K": 25.9, "298 K": 34.9, "600 K": 51.7, "1000 K": 64.3}, "isochoric_heat_capacity_J_per_K_mol_atoms": {"50 K": 8.0, "100 K": 15.3, "200 K": 21.4, "298 K": 23.2, "600 K": 24.5, "1000 K": 24.8}, "isochoric_specific_heat_at_298_K_J_per_g_K": 0.392, "mean_on_site_force_constant_N_per_m": {"Mg": 102, "Mn": 102, "Se": 115}, "rms_displacement_along_one_axis_at_298_K_Å": {"Mg": 0.13, "Mn": 0.132, "Se": 0.123}, "rms_displacement_along_one_axis_at_0_K_Å": {"Mg": 0.061, "Mn": 0.052, "Se": 0.047}, "rms_displacement_by_axis_at_298_K_Å": {"Mg": {"c": 0.136, "perpendicular to c": 0.127}, "Mn": {"c": 0.132, "perpendicular to c": 0.131}, "Se": {"c": 0.126, "perpendicular to c": 0.121}}}, "structure": {"cell": {"a": 4.156, "c": 20.371}, "sites": [["Mg", "3a", 0, 0, 0], ["Mn", "3a", 0, 0, 0.5], ["Se", "3a", 0, 0, 0.1263], ["Se", "3a", 0, 0, 0.6242]], "relaxed_in": "r²SCAN+rVV10", "starting_structure": "a calculated one from the Alexandria database"}, "ground_state": {"method": "r²SCAN+rVV10", "program": "dft", "energy_above_hull_meV_per_atom": 33, "magnetic_order": "antiferromagnetic"}, "notes_on_the_results": {"notes": ["For the interpolation, each force constant, apart from the dipoles' part, which is summed by Ewald's method, is shared among its pair's periodic images, with weights that fall as the seventh power of their distance, and the shares are then adjusted to meet Born and Huang's conditions of rotational invariance and zero stress. That leaves the modes at the superlattice's own wavevectors as they were calculated.", "Calculated apart, the lowest mode is 28 cm⁻¹ at q = (0, 1/6, 1/3), where the interpolation gives 26.", "The zone's boundary is listed only where a wave doubles the cell. The softest mode there has 59% of its kinetic energy on Se and 39% on Mn, and moves the atoms mostly perpendicular to c.", "The forces are those of its calculated antiferromagnetic order at 0 K.", "The dispersion's lines are in the reciprocal axes of the conventional cell, and run from Γ up to the wave that doubles the primitive cell. A point with * is interpolated, which is least sure for the lowest branches, and can make a real mode imaginary, or an imaginary one real. At ζ = 0 the longitudinal modes have their shift for that direction. On a superlattice under 10 Å across, a low mode with * can be off by half or more, as one was in our test of HfVGe. The moments make some equivalent directions unlike. Each line is only one of those, and its indices don't say which.", "The remaining notes are on the crystal's structure and ground state.", "A non-collinear magnetic order, of which none was calculated, is likely to be lower.", "In its magnetic order, a distortion strains the crystal by up to 0.4%, which is averaged out in the structure that is given."]}, "run_times": {"this_property": ["r²SCAN+rVV10 single point, 74 runs (spin-polarised): from 10 s (16 atoms, 64 k-points) to 2.4 min (48 atoms, 24 k-points) on 16 vCPUs, summing to 42 min.", "PBEsol+U single point, 2 runs (8 atoms, spin-polarised): 12 s (60 k-points) and 23 s (200 k-points) on 4 vCPUs (Intel Xeon).", "PBEsol+U relaxation (8 atoms, 60 k-points, spin-polarised, 4 steps): 15 s on 4 vCPUs (Intel Xeon).", "PBEsol+U single point with band energies (8 atoms, 200 k-points, bands at 108 k-points, spin-polarised): 17 s on 16 vCPUs (AMD EPYC).", "PBEsol+U single point with band energies (8 atoms, 200 k-points, bands at 5 k-points, spin-polarised): 29 s on 4 vCPUs (Intel Xeon).", "PBEsol+U DFPT permittivity and Born charges with their ground state (8 atoms, 80 k-points, further k-points of its own for the field's response, spin-polarised): 38 s on 16 vCPUs (Intel Xeon).", "phonopy, phonon spectrum and thermal properties from given force constants (4 atoms): 3 s on 4 vCPUs (AMD EPYC).", "phonopy, phonon spectrum and thermal properties from given force constants (4 atoms): 3 s on 1 vCPU (Intel Xeon).", "phonopy, phonon density of states from given force constants (4 atoms): 1 s on 1 vCPU (Intel Xeon).", "phonopy, phonon dispersion from given force constants (4 atoms): 1 s on 1 vCPU (Intel Xeon).", "Together these used 11 vCPU-hours."]}}